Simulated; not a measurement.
{"formula": "Sr3Cu4Ge4", "space_group": "Immm", "property": "electric field gradients and quadrupole couplings", "method": {"name": "r²SCAN", "program": "dft", "known_error": "In our tests on 74 crystals, 83 quadrupole couplings of various elements lay typically 10% from the measured ones, and within 25% four times in five, though small ones can be far off."}, "notes": ["The gradients are for atoms at rest. Vzz is the tensor's principal value of largest size. A coupling is the size of eQVzz/h, for the isotope's tabulated quadrupole moment Q (Stone, IAEA, INDC(NDS)-0833, 2021). A site's number counts its element's sites in the structure's order."], "caution": "Some of these results are doubtful; see the notes after them.", "values": {"sites": {"Sr1": {"Vzz_1e21_V_per_m2": -1.72, "asymmetry": 0.81, "isotope": "87Sr", "quadrupole_coupling_size_MHz": 12.7, "highest_NQR_line_MHz": 2.0}, "Sr2": {"Vzz_1e21_V_per_m2": 1.45, "asymmetry": 0.73, "isotope": "87Sr", "quadrupole_coupling_size_MHz": 10.7, "highest_NQR_line_MHz": 1.71}, "Cu1": {"Vzz_1e21_V_per_m2": 0.53, "asymmetry": 0.44, "Vzz_axis": "along c", "isotope": "63Cu", "quadrupole_coupling_size_MHz": 2.82, "highest_NQR_line_MHz": 1.46}, "Cu2": {"Vzz_1e21_V_per_m2": 6.39, "asymmetry": 0.2, "Vzz_axis": "along b", "isotope": "63Cu", "quadrupole_coupling_size_MHz": 34.0, "highest_NQR_line_MHz": 17.1}, "Ge1": {"Vzz_1e21_V_per_m2": 5.12, "asymmetry": 0.66, "isotope": "73Ge", "quadrupole_coupling_size_MHz": 24.3, "highest_NQR_line_MHz": 3.9}, "Ge2": {"Vzz_1e21_V_per_m2": 0.93, "asymmetry": 0.38, "isotope": "73Ge", "quadrupole_coupling_size_MHz": 4.39, "highest_NQR_line_MHz": 0.722}}}, "structure": {"cell": {"a": 4.28, "b": 4.39, "c": 24.426}, "sites": [["Sr", "2a", 0, 0, 0], ["Sr", "4j", 0.5, 0, 0.1508], ["Cu", "4i", 0, 0, 0.2493], ["Cu", "4j", 0.5, 0, 0.4012], ["Ge", "4i", 0, 0, 0.4486], ["Ge", "4j", 0.5, 0, 0.3006]], "relaxed_in": "r²SCAN", "starting_structure": "a calculated one from the Open Quantum Materials Database"}, "ground_state": {"method": "r²SCAN", "program": "dft", "energy_above_hull_meV_per_atom": 30, "magnetic_order": "none"}, "notes_on_the_results": {"notes": ["At Cu1, a coarser mesh of k-points changes the gradient by 12%.", "By Löwdin's projections, Cu1's d orbitals hold 9.70 electrons, and dxy + dx²−y² − (dxz + dyz)/2 − dz² is −0.01, with z along the axis of Vzz; Cu2's d orbitals hold 9.72 electrons, and dxy + dx²−y² − (dxz + dyz)/2 − dz² is −0.06, with z along the axis of Vzz. These counts move charge from anions to cations, so they compare only between sites with like neighbours, and to about 0.03 electron. A positive imbalance makes Vzz more positive, but uneven p orbitals, which aren't counted, often outweigh it.", "At Sr1, Sr2, Ge1 and Ge2, a coarser mesh of k-points may change the gradient by up to a quarter, or by 0.04 × 10²¹ V/m² where it is small.", "Where the asymmetry is near 1, Vzz's sign and axis say little."]}, "run_times": {"this_property": ["r²SCAN single point with electric field gradients (11 atoms, 880 k-points): 23 s on 16 vCPUs (AMD EPYC).", "r²SCAN single point with electric field gradients (11 atoms, 400 k-points): 37 s on 4 vCPUs (AMD EPYC).", "r²SCAN single point (11 atoms, 400 k-points): 66 s on 4 vCPUs (AMD EPYC).", "Together these used 13 vCPU-minutes."]}}